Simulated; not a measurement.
{"formula": "SrRhOsO6", "space_group": "P312", "property": "band gap", "method": {"name": "HSE06, without phonons or spin–orbit coupling", "program": "dft", "known_error": "In our one test on a magnet of a 4d or 5d metal HSE06's gap was about 2 eV wider than the measured one, and in 44 magnetic insulators of 3d metals it missed by 0.7 eV on average."}, "notes": ["Whether the gap is direct is judged in the zone of the magnetic cell, which is twice as large as the crystal's primitive cell and folds its bands.", "HSE06 with spin–orbit coupling isn't set up here for magnets.", "Spin–orbit coupling, which is left out, may change this gap.", "An atomic sphere holds only a third to three quarters of a 4d or 5d ion's spin.", "The remaining notes are on the crystal's structure and ground state.", "The ground state's two gaps alone don't show whether spin–orbit coupling has inverted the bands.", "The magnetic orders were compared without spin–orbit coupling, which is strong on Os, and can change which is lowest.", "r²SCAN can choose the wrong magnetic order, or give one to a crystal that really has none."], "caution": "Some of these results are doubtful; see the notes after them.", "values": {"band_gap_eV": 1.07, "gap_type": "indirect", "least_direct_gap_eV": 1.21, "band_gap_with_spin_orbit_eV": null, "sizes_of_the_largest_moments_within_atomic_spheres_μB": {"Os": 0.51}}, "structure": {"cell": {"a": 5.259, "c": 5.188}, "sites": [["Sr", "1a", 0, 0, 0], ["Rh", "1d", "1/3", "2/3", 0.5], ["Os", "1f", "2/3", "1/3", 0.5], ["O", "6l", 0.3905, 0.0122, 0.2976]], "relaxed_in": "r²SCAN", "starting_structure": "a calculated one from the Alexandria database"}, "ground_state": {"method": "r²SCAN", "program": "dft", "energy_above_hull_meV_per_atom": 13, "band_gap_eV": 0.37, "band_gap_with_spin_orbit_eV": 0.24, "magnetic_order": "antiferromagnetic"}, "notes_on_the_results": {"notes": ["HSE06 can hold up moments and open a false gap in a compound of a 4d or 5d metal that is really a metal, as many ruthenates and molybdates are."]}, "run_times": {"this_property": ["HSE06 single point with band energies (18 atoms, 32 k-points, bands at 3 k-points, spin-polarised): 1.7 min on 16 vCPUs (Intel Xeon)."]}}